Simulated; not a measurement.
{"material": "A free film of polar orthorhombic (Pca2₁) Hf0.5Zr0.5O2 with (001) faces, 6 layers of cations thick, in a 1×2 cell, at its crystal's own lattice, with 2 × (OH⁻ added on the polarisation's positive face and H⁺ added on its negative one) in the cell, doped with 1 × (1 Ba for Hf and 1 O vacancy) in the cell", "series": ["A free film of polar orthorhombic (Pca2₁) Hf0.5Zr0.5O2 with (001) faces, 6 layers of cations thick, in a 1×2 cell, at its crystal's own lattice, with 2 × (OH⁻ added on the polarisation's positive face and H⁺ added on its negative one) in the cell, doped with 1 × (a dopant's neutral group) in the cell. What changes is the dopant.", "A free film of a compound in the phase polar orthorhombic (Pca2₁) with (001) faces, 6 layers of cations thick, in a 1×2 cell, at its crystal's own lattice, with 2 × (OH⁻ added on the polarisation's positive face and H⁺ added on its negative one) in the cell, doped with 1 × (1 Ba for the host's cation and 1 O vacancy) in the cell. What changes is the compound.", "A free film of Hf0.5Zr0.5O2, 6 layers of cations thick, with 4 in each, at its crystal's own lattice, doped with 1 × (1 Ba for Hf and 1 O vacancy) in the cell. What changes is the phase and its face."], "method": "Plane-wave PAW DFT in VASP 6.6.1, with static nuclei and a 600 eV cutoff, on a neutral periodic film of Zr12Hf11BaO49H4 with 14 Å of vacuum and a dipole correction. It was cut from the crystal's r²SCAN+rVV10 structure (indexed on a cell of 5.249, 5.038 and 5.061 Å at 90.0°, 90.0° and 90.0°), with a face of 5.038 × 10.498 Å at 90.0°. Hf and Zr fill alternate planes, which cross the film. Energies are on a 2×1 k-mesh that is shifted off Γ. Levels are on a 2×1 one with Γ, which can miss a band's edge, and so are HSE06's energies, as differences from r²SCAN+rVV10's. One-shot HSE06 is HSE06's energy and levels on r²SCAN+rVV10's orbitals, without self-consistency. There is no vibrational energy, substrate or electrode. The cell has 24 cation sites, 4 in each layer, so the dopants aren't dilute. At each depth the learned potential PET-MAD, with an electrostatic term of ours, searched their sites and surroundings, from the undoped film's r²SCAN+rVV10 structure. The dopants stay in the named layers of cations, or for an anion beside them, and anything that only balances their charge may lie about a layer further. The middle is only 2 layers under a face's, so it isn't the bulk. It is both central layers, which dopants may share, so the sign of the vacuum's step there can depend on which the search took. The faces' water and hydroxyls start as in the undoped film. Their protons may move, and their O may be replaced or taken, but they weren't otherwise searched again. A vacancy is the undoped film's site that ends empty, so one at an adsorbed water's or hydroxyl's place means that this has filled the vacancy in the lattice. A dopant may also take a Zr's place, and that Zr then takes a nearby Hf's in its layer. r²SCAN+rVV10 relaxed the lowest few, with every atom free and steps from PET-MAD, and the other functionals' values are single points on the lowest that keeps the phase, or failing that the lowest. For the solution energy the undoped film takes up 1 cation of rock-salt BaO and gives off 1 cation of monoclinic HfO2. By our own mark, a doped film keeps its phase if the bonds of the half of its cations that lie furthest from the dopants are, as vectors, within 0.16 Å of the undoped film's on average.", "known_errors": ["r²SCAN+rVV10's segregation energies, against 4 estimated from annealed surfaces (Y in ZrO2 and Al2O3, Ca in MgO and Mg in Al2O3): 143% off on average (our mark is 50%), and 3 are too large in size; 4 of 4 have the right sign. This missed our marks. Their trends across dopants, and the solution energies, are unchecked.", "The crystals' ionisation energies in HSE06, one-shot or self-consistent, against 9 from photoemission on oxides and GaN: 7% off on average (our mark is 10%), and 3 are too large in size; the changes between them are 71% off (mark 50%), and 24 of 27 go the right way. This missed our marks.", "A search with twice the effort, from another seed, found a lower form, by over 0.05 eV a cell, in 3 of 35 of the dopants' depths that keep their phase. The largest gain was 1.05 eV a cell, or 70% of their mean solution energy.", "With hydrogen on the faces, the levels depend on which of several nearly tied arrangements is lowest. In 33 of our first 94 watered films with several forms, those within 0.1 eV of each other differed by over 0.5 eV in the vacuum's step, and by up to 1.9 eV, or 30% of an ionisation energy.", "In PBEsol, Quantum ESPRESSO's energies for each area differ from VASP's by 1.1% on average, in 82 of our bare films.", "On average over the 306 of our bare Hf0.5Zr0.5O2 films that had both, one-shot HSE06 differs from self-consistent HSE06 by 0.2% in the energy for each area, +0.05 eV (+0.6%) in the ionisation energy and +0.13 eV (+2.4%) in the gap.", "A dopant's own empty level may be further off. One-shot gaps are wider than self-consistent ones by 10% in TiO2, 32% in CeO2, and within 5% of them in our other compounds that had both.", "A doped film often has several nearly tied forms, and which is lowest can change the vacuum's step by 1 eV, or as much as its whole size."], "doubts": ["Some of these results are doubtful; see the notes after them."], "thickness_at_the_crystal's_density_nm": 1.52, "the_polarisation's_positive_face": "bottom", "segregation_energy_eV_per_Ba": {"about": "The film's energy with the dopants there, over that with them in its middle.", "in the top layer": {"r²SCAN+rVV10": -2.706, "r²SCAN": -2.575, "PBEsol": -2.367, "LDA": -2.552, "one-shot HSE06": -2.474, "methods_agree_on_the_sign": "yes"}, "in the bottom layer": {"r²SCAN+rVV10": -2.374, "r²SCAN": -2.276, "PBEsol": -2.049, "LDA": -2.157, "one-shot HSE06": -2.153, "methods_agree_on_the_sign": "yes"}}, "about_the_edges": "Against the vacuum beside each face. The film's own edges are its last filled and first empty levels, wherever in the film they lie.", "the_undoped_film's_own_edges_eV": {"r²SCAN+rVV10": {"top": {"ionisation_energy": 5.89, "electron_affinity": 1.69}, "bottom": {"ionisation_energy": 6.86, "electron_affinity": 2.65}, "gap": 4.21}, "one-shot HSE06": {"top": {"ionisation_energy": 6.64, "electron_affinity": 1.31}, "bottom": {"ionisation_energy": 7.61, "electron_affinity": 2.27}, "gap": 5.33}}, "about_the_sites": "Coordinations are Hoppe's effective ones, with their weighted bond lengths, and charges are Bader's. A vacancy's place is the undoped film's O site that is left over when the others are paired with the doped film's anions. Those often move so that two or more sites share the vacancy, and another of them, a few Å away, could then as well have been given.", "with_the_dopants": {"in the top layer": {"search": "PET-MAD relaxed 1065 starts, of which 0 left the phase, and r²SCAN+rVV10 relaxed 6. Of PET-MAD's starts, 11 came from the forms that like dopants or hosts take. The others ended +0.06, +0.14, +0.20, +0.20 and +0.20 eV from this one.", "r²SCAN+rVV10_change_in_the_bonds_far_from_them_A": 0.01, "that_change_in_each_layer_from_the_top_A": [0.62, 0.29, 0.06, 0.02, 0.01, 0.0], "solution_energy_eV_per_Ba": {"r²SCAN+rVV10": -2.156, "r²SCAN": -2.141, "PBEsol": -2.129, "LDA": -2.284, "one-shot HSE06": -2.188, "methods_agree_on_the_sign": "yes"}, "change_from_the_undoped_film_in_the_top's_vacuum_over_the_bottom's_eV": {"r²SCAN+rVV10": 0.46, "r²SCAN": 0.46, "PBEsol": 0.45, "LDA": 0.47}, "the_film's_own_edges_eV": {"r²SCAN+rVV10": {"top": {"ionisation_energy": 6.3, "electron_affinity": 2.16}, "bottom": {"ionisation_energy": 6.8, "electron_affinity": 2.66}, "gap": 4.14}, "one-shot HSE06": {"top": {"ionisation_energy": 7.06, "electron_affinity": 1.71}, "bottom": {"ionisation_energy": 7.56, "electron_affinity": 2.21}, "gap": 5.35}}, "r²SCAN+rVV10_sites": [{"what": "Ba", "depth_under_the_top_layer_A": -0.61, "coordination": 6.1, "bond_A": 2.741, "bader_charge_e": 1.63}, {"what": "O vacancy", "depth_under_the_top_layer_A": -1.11, "distances_to_those_before_A": [1.45]}]}, "in the middle": {"search": "PET-MAD relaxed 605 starts, of which 142 left the phase, and r²SCAN+rVV10 relaxed 6. Of PET-MAD's starts, 14 came from the forms that like dopants or hosts take. The others ended +0.00 (out of the phase), +0.14, +0.14, +0.21 and +0.34 eV from this one.", "r²SCAN+rVV10_change_in_the_bonds_far_from_them_A": 0.14, "that_change_in_each_layer_from_the_top_A": [0.05, 0.11, 0.17, 0.42, 0.43, 0.46], "solution_energy_eV_per_Ba": {"r²SCAN+rVV10": 0.55, "r²SCAN": 0.433, "PBEsol": 0.237, "LDA": 0.268, "one-shot HSE06": 0.286, "methods_agree_on_the_sign": "yes"}, "change_from_the_undoped_film_in_the_top's_vacuum_over_the_bottom's_eV": {"r²SCAN+rVV10": 0.41, "r²SCAN": 0.41, "PBEsol": 0.4, "LDA": 0.42}, "the_film's_own_edges_eV": {"r²SCAN+rVV10": {"top": {"ionisation_energy": 5.92, "electron_affinity": 1.96}, "bottom": {"ionisation_energy": 6.46, "electron_affinity": 2.5}, "gap": 3.96}, "one-shot HSE06": {"top": {"ionisation_energy": 6.69, "electron_affinity": 1.5}, "bottom": {"ionisation_energy": 7.23, "electron_affinity": 2.05}, "gap": 5.18}}, "r²SCAN+rVV10_sites": [{"what": "Ba", "depth_under_the_top_layer_A": 7.72, "coordination": 7.8, "bond_A": 2.623, "bader_charge_e": 1.55}, {"what": "O vacancy", "depth_under_the_top_layer_A": 8.33, "distances_to_those_before_A": [1.72]}]}, "in the bottom layer": {"search": "PET-MAD relaxed 915 starts, of which 2 left the phase, and r²SCAN+rVV10 relaxed 4. Of PET-MAD's starts, 10 came from the forms that like dopants or hosts take. The others ended +0.01, +0.13 and +0.17 (out of the phase) eV from this one.", "r²SCAN+rVV10_change_in_the_bonds_far_from_them_A": 0.01, "that_change_in_each_layer_from_the_top_A": [0.0, 0.01, 0.03, 0.07, 0.22, 0.67], "solution_energy_eV_per_Ba": {"r²SCAN+rVV10": -1.824, "r²SCAN": -1.842, "PBEsol": -1.811, "LDA": -1.889, "one-shot HSE06": -1.867, "methods_agree_on_the_sign": "yes"}, "change_from_the_undoped_film_in_the_top's_vacuum_over_the_bottom's_eV": {"r²SCAN+rVV10": -0.23, "r²SCAN": -0.24, "PBEsol": -0.2, "LDA": -0.19}, "the_film's_own_edges_eV": {"r²SCAN+rVV10": {"top": {"ionisation_energy": 5.56, "electron_affinity": 1.68}, "bottom": {"ionisation_energy": 6.76, "electron_affinity": 2.88}, "gap": 3.88}, "one-shot HSE06": {"top": {"ionisation_energy": 6.31, "electron_affinity": 1.32}, "bottom": {"ionisation_energy": 7.52, "electron_affinity": 2.52}, "gap": 5.0}}, "r²SCAN+rVV10_sites": [{"what": "Ba", "depth_under_the_top_layer_A": 13.4, "coordination": 7.3, "bond_A": 2.781, "bader_charge_e": 1.64}, {"what": "O vacancy", "depth_under_the_top_layer_A": 13.98, "distances_to_those_before_A": [1.49]}]}}, "r²SCAN+rVV10_structure_with_the_dopants_in_the_top_layer": {"cell_A": [[5.038, 0.0, 0.0], [-0.003, 10.498, 0.0], [0.0, 0.0, 30.4]], "fractional_positions": {"H": "0.4991 0.6326 0.7700; 0.7837 0.3118 0.7483; 0.6782 0.4598 0.2424; 0.2891 0.1838 0.2300", "O": "0.7372 0.4031 0.7510; 0.4588 0.6197 0.7394; 0.4881 0.8905 0.7392; 0.8129 0.1543 0.7333; 0.9334 0.6896 0.6823; 0.0786 0.9419 0.6775; 0.0852 0.4373 0.6770; 0.5745 0.3724 0.6588; 0.5029 0.1103 0.6585; 0.4670 0.6187 0.6571; 0.5379 0.8618 0.6547; 0.0720 0.3126 0.5960; 0.9309 0.0686 0.5957; 0.9330 0.5640 0.5949; 0.0824 0.8177 0.5944; 0.5357 0.3823 0.5749; 0.4543 0.1318 0.5746; 0.4654 0.6325 0.5742; 0.5461 0.8846 0.5738; 0.9145 0.1876 0.5130; 0.0737 0.4389 0.5126; 0.9236 0.6863 0.5121; 0.0744 0.9372 0.5112; 0.5404 0.3708 0.4924; 0.4545 0.1174 0.4921; 0.4606 0.6194 0.4909; 0.5445 0.8708 0.4905; 0.0810 0.3138 0.4336; 0.0924 0.8108 0.4301; 0.9208 0.0626 0.4300; 0.9180 0.5622 0.4293; 0.5346 0.3846 0.4099; 0.4520 0.1288 0.4095; 0.4570 0.6318 0.4066; 0.5520 0.8826 0.4059; 0.8882 0.2017 0.3547; 0.0812 0.9387 0.3516; 0.9233 0.6901 0.3502; 0.0698 0.4444 0.3501; 0.4257 0.1273 0.3281; 0.5258 0.3714 0.3276; 0.5424 0.8784 0.3200; 0.4619 0.6216 0.3191; 0.8636 0.0589 0.2840; 0.0503 0.3087 0.2720; 0.1157 0.8238 0.2673; 0.9233 0.5741 0.2645; 0.5259 0.4016 0.2439; 0.4135 0.1228 0.2421", "Ba": "0.2873 0.2592 0.7255", "Zr": "0.7240 0.9987 0.7023; 0.3008 0.7670 0.6980; 0.7419 0.7335 0.6147; 0.7139 0.2382 0.6140; 0.2602 0.2671 0.5326; 0.2714 0.7676 0.5325; 0.7281 0.2324 0.4502; 0.7416 0.7354 0.4493; 0.2511 0.2675 0.3704; 0.2901 0.7711 0.3655; 0.7993 0.7379 0.2905; 0.6962 0.2356 0.2846", "Hf": "0.7448 0.5140 0.6961; 0.2671 0.4790 0.6190; 0.2747 0.9860 0.6165; 0.7281 0.5180 0.5334; 0.7336 0.0168 0.5331; 0.2629 0.4862 0.4515; 0.2679 0.9831 0.4495; 0.7121 0.5145 0.3677; 0.7277 0.0250 0.3650; 0.2270 0.9973 0.2882; 0.2291 0.4710 0.2872"}}, "notes_on_the_results": {"doubts": ["With the host's own atoms put back, the film with the dopants in the bottom layer relaxes in PET-MAD to 0.53 eV over the undoped film, so its values probably include a lasting rearrangement of the host or its protons.", "With the dopants in the middle, the bonds of a face's layer change by 0.46 Å, though the film passes our mark, so the values that count from it include that rearrangement."]}, "run_times": ["a crystal's r²SCAN+rVV10 relaxation in VASP, with steps from PET-MAD, 2 runs (12 atoms): 219 to 473 s each on 16 vCPUs (AMD EPYC).", "a search of the faces with the learned potential PET-MAD, 4 runs (36 to 78 atoms): 232 to 714 s each on 16 vCPUs (AMD EPYC).", "a film's r²SCAN+rVV10 relaxation in VASP, with steps from PET-MAD, 20 runs (77 to 78 atoms): 672 to 2,534 s each on 16 vCPUs (AMD EPYC, Intel Xeon).", "a search of the dopants' sites with the learned potential PET-MAD, 16 runs (77 atoms): 279 to 574 s each on 32 vCPUs (AMD EPYC, Intel Xeon).", "a search of the dopants' sites with the learned potential PET-MAD, 8 runs (77 atoms): 88 to 191 s each on 8 vCPUs (AMD EPYC, Intel Xeon).", "a film's single points in VASP, in r²SCAN+rVV10, r²SCAN, PBEsol and the LDA, with Bader's charges by critic2, 4 runs (77 to 78 atoms): 1,760 to 2,714 s each on 16 vCPUs (AMD EPYC, Intel Xeon).", "a film's r²SCAN+rVV10 single point in VASP, as a triplet, 4 runs (77 to 78 atoms): 3,674 to 5,348 s each on 16 vCPUs (AMD EPYC, Intel Xeon).", "a film's one-shot HSE06 single point in VASP, after one in r²SCAN+rVV10, 4 runs (77 to 78 atoms): 587 to 776 s each on 32 vCPUs (AMD EPYC, Intel Xeon).", "a crystal's single points in VASP, in r²SCAN+rVV10, r²SCAN, PBEsol and the LDA, with Bader's charges by critic2, 2 runs (2 to 24 atoms): 71 to 470 s each on 8 vCPUs (AMD EPYC).", "a crystal's one-shot HSE06 single point in VASP, after one in r²SCAN+rVV10 (24 atoms): 182 s on 16 vCPUs (AMD EPYC).", "a crystal's r²SCAN+rVV10 relaxation in VASP, with steps from PET-MAD (2 atoms): 98 s on 8 vCPUs (AMD EPYC).", "a crystal's one-shot HSE06 single point in VASP, after one in r²SCAN+rVV10, 2 runs (2 to 12 atoms): 39 to 135 s each on 8 vCPUs (AMD EPYC).", "a crystal's single points in VASP, in r²SCAN+rVV10, r²SCAN, PBEsol and the LDA, with Bader's charges by critic2 (12 atoms): 176 s on 16 vCPUs (AMD EPYC)."]}